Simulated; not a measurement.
{"formula": "Rb2Y2Se3S", "space_group": "P3m1", "property": "Bader charges", "method": {"name": "r²SCAN+rVV10, with Bader's analysis of the density", "program": "our DFT code", "known_error": "In our tests on over 100 crystals, our DFT code's and VASP's mean charges of an element differed by 0.01 e in the median, and by about 0.3 e at most, in perchlorates, where our DFT code's match a calculation with all the electrons."}, "notes": ["A Bader charge is not an oxidation state: in a salt it's usually smaller, and in an alloy it also counts how the atoms share the space.", "Our own script averages the atoms' charges, and gives any maximum of the density on a bond between two like atoms of a non-metal or metalloid to those atoms.", "The remaining notes are on the crystal's structure and ground state.", "The gap in r²SCAN+rVV10 is typically 20 to 30% too narrow, by our tests."], "structure": {"cell": {"a": 4.154, "c": 15.68}, "sites": [["Rb", "1a", 0, 0, 0], ["Rb", "1b", "1/3", "2/3", 0.4925], ["Y", "1c", "2/3", "1/3", 0.2385], ["Y", "1c", "2/3", "1/3", 0.7463], ["Se", "1a", 0, 0, 0.3399], ["Se", "1a", 0, 0, 0.6457], ["Se", "1b", "1/3", "2/3", 0.8473], ["S", "1b", "1/3", "2/3", 0.1477]], "relaxed_in": "r²SCAN+rVV10", "starting_structure": "a calculated one from the Open Quantum Materials Database"}, "values": {"mean_charges_e": {"Rb": 0.79, "Y": 1.99, "Se": -1.38, "S": -1.43}, "mean_basin_volumes_Å3": {"Rb": 27.9, "Y": 15.2, "Se": 37.8, "S": 34.5}}, "ground_state": {"method": "r²SCAN+rVV10", "program": "our DFT code", "energy_above_hull_meV_per_atom": 6, "magnetic_order": "none"}, "run_times": {"this_property": ["Our DFT code, r²SCAN+rVV10 single point with Bader charges (8 atoms, 225 k-points): 33 s on 4 vCPUs (Intel Xeon)."]}}